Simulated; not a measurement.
{"formula": "C4H9CdCl3N2O", "space_group": "P2_1/c", "property": "band gap", "method": {"name": "HSE06, without phonons or spin–orbit coupling, but for the values that name the coupling", "program": "dft", "known_error": "In our tests on crystals other than halides to which it gave 4 to 6 eV, HSE06 missed 14 measured band gaps by 0.4 eV on average, nearly always too narrow, and 28 edges of absorption by as much, either way."}, "notes": ["Coordinates of k are in the reciprocal axes of the conventional cell."], "values": {"band_gap_eV": 5.42, "gap_type": "indirect", "valence_top_at": "zone-boundary point k = (0.5, 0.5, −0.5)", "conduction_bottom_at": "Γ", "least_direct_gap_eV": 5.56, "least_direct_gap_at": "Γ", "band_gap_with_spin_orbit_eV": 5.43}, "structure": {"cell": {"a": 8.979, "b": 14.463, "c": 7.366, "beta": 94.38}, "sites": [["N", "4e", 0.0583, 0.0501, 0.2074], ["N", "4e", 0.1462, 0.0191, 0.7473], ["H", "4e", 0.0242, 0.6437, 0.9484], ["H", "4e", 0.0331, 0.6751, 0.4119], ["H", "4e", 0.1128, 0.6562, 0.7434], ["H", "4e", 0.1708, 0.0621, 0.2032], ["H", "4e", 0.1945, 0.585, 0.9168], ["H", "4e", 0.2224, 0.0662, 0.7067], ["H", "4e", 0.2999, 0.5846, 0.3554], ["H", "4e", 0.4076, 0.0863, 0.4891], ["H", "4e", 0.4765, 0.0624, 0.6854], ["Cd", "4e", 0.4201, 0.2364, 0.1574], ["C", "4e", 0.0023, 0.5276, 0.7729], ["C", "4e", 0.0554, 0.6085, 0.355], ["C", "4e", 0.088, 0.6074, 0.8502], ["C", "4e", 0.1852, 0.5645, 0.3265], ["O", "4e", 0.4008, 0.1005, 0.6186], ["Cl", "4e", 0.2112, 0.2411, 0.89], ["Cl", "4e", 0.3787, 0.7376, 0.5783], ["Cl", "4e", 0.406, 0.0568, 0.2002]], "relaxed_in": "r²SCAN+rVV10", "starting_structure": "a measured one from the Crystallography Open Database"}, "ground_state": {"method": "r²SCAN+rVV10", "program": "dft", "energy_above_hull_meV_per_atom": 119, "band_gap_eV": 4.64, "magnetic_order": "none"}, "notes_on_the_results": {"notes": ["The gap with spin–orbit coupling is HSE06's, plus the 0.01 eV that the coupling adds to the gap in r²SCAN on this structure.", "The remaining notes are on the crystal's structure and ground state.", "Its volume ends 5% smaller than in the measured structure from which it began. The calculation leaves out thermal and zero-point expansion."]}, "run_times": {"this_property": ["HSE06 single point with band energies (80 atoms, 6 k-points, bands at 8 k-points): 51 s on 32 vCPUs (AMD EPYC).", "r²SCAN single point, 2 runs (80 atoms): 12 s (12 k-points) and 20 s (40 k-points) on 16 vCPUs (AMD EPYC).", "r²SCAN single point with band energies, 2 runs (80 atoms, 12 k-points): 15 s (bands at 20 k-points) and 38 s (bands at 49 k-points) on 16 vCPUs (AMD EPYC).", "r²SCAN+SOC single point with band energies (80 atoms, 12 k-points, with a search for the band edges over many further k-points): 70 s on 16 vCPUs (AMD EPYC).", "Together these used 69 vCPU-minutes.", "Of these, the runs added for a study of the band edges with spin–orbit coupling (methods run: r²SCAN, r²SCAN+SOC) used 41 vCPU-minutes.", "A calculation may also rest on runs that weren't added for it."]}}